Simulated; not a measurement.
{"formula": "VGe2", "space_group": "P6_222", "property": "pair of antisites", "of": {"defect": "Ge and V on each other's sites", "charge": 0}, "method": {"name": "r²SCAN supercell, relaxed in a fixed cell", "program": "dft", "known_error": "It wasn't checked against measurement; in seven tests a larger cell changed it by up to 0.34 eV, and may change it by more where the two atoms aren't neighbours or leave their sites."}, "notes": ["Those differ slightly, which adds to the error of any difference between the runs, and can by itself fail a check."], "caution": "The crystal's structure or ground state is in some doubt; see the notes after the results.", "structure": {"cell": {"a": 4.775, "c": 6.582}, "sites": [["V", "3c", 0.5, 0, 0], ["Ge", "6i", 0.1662, 0.3324, 0]], "relaxed_in": "r²SCAN", "starting_structure": "a calculated one from the Materials Project"}, "values": {"energy_to_exchange_two_nearby_atoms_eV": null}, "ground_state": {"method": "r²SCAN", "program": "dft", "energy_above_hull_meV_per_atom": 95, "magnetic_order": "ferromagnetic"}, "notes_on_the_results": {"notes": ["Its energy isn't settled. It changes the moments of atoms over 5.4 Å away by up to 0.4 μB, so the supercell has left the crystal's magnetic state. In a supercell of 72 atoms that repeats every 9.6 Å, the calculation gave 3.51 eV for the exchange of Ge–V (2.59 Å). The cell's net moment changed by −4.59 μB. A lone swap's energy in this crystal may be very different, so nothing here counts as a value. A learned potential (PET-OMat) gave DFT its first guess.", "The remaining notes are on the crystal's structure and ground state.", "Learned potentials relaxed some other structures of this formula and put them higher, and DFT didn't calculate them, so one may still be lower.", "DFT often gives a metal weak moments that the real one lacks, so this one's may not be real."]}, "run_times": {"this_property": ["The learned potential PET-OMat, relaxations of a supercell with an antisite pair (72 atoms, 2 defect positions): 44 s on 16 vCPUs (AMD EPYC).", "r²SCAN relaxation in a fixed cell (72 atoms, 18 k-points, spin-polarised, 5 steps): 75 min on 16 vCPUs (AMD EPYC).", "r²SCAN single point (72 atoms, 18 k-points, spin-polarised): 38 min on 16 vCPUs (AMD EPYC).", "r²SCAN single point, 2 runs (spin-polarised): 17 s (9 atoms, 1,440 k-points) and 4.3 min (72 atoms, 18 k-points) on 16 vCPUs (AMD EPYC).", "r²SCAN single point (9 atoms, 144 k-points, spin-polarised): 11 s on 4 vCPUs (AMD EPYC).", "r²SCAN single point (72 atoms, 180 k-points, spin-polarised): 46 min on 32 vCPUs (Intel Xeon).", "r²SCAN relaxation in a fixed cell, 2 runs (72 atoms, 18 k-points, spin-polarised): 5.5 min (4 steps) and 5.7 min (5 steps) on 16 vCPUs (AMD EPYC).", "r²SCAN relaxation in a fixed cell, with its SCF unconverged, 2 runs (72 atoms, 18 k-points, spin-polarised): 39 to 94 min each on 16 vCPUs (AMD EPYC).", "r²SCAN relaxation in a fixed cell, out of memory (72 atoms, 18 k-points, spin-polarised): 5 s on 32 vCPUs (AMD EPYC).", "Together these used 94 vCPU-hours.", "Its runs, timed or not, include those on the perfect crystal."]}}